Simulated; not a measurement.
{"material": "amorphous In₆₀Sn₄₀ oxide", "family": "amorphous oxide semiconductors", "design": {"base": "Sn", "second": "In", "second_percent": 60, "third": null, "third_percent": 0, "fourth": null, "fourth_percent": 0}, "nominal_atomic_percent": {"In": 22.22, "O": 62.96, "Sn": 14.81}, "method": "One cell of this glass, which learned potentials quenched from the melt and DFT then relaxed. One cell's values scatter about the glass's. Springs kept the hot anions from pairing. So fast a quench leaves more disorder than a real glass has, and the composition may really crystallise or unmix. VASP then calculated the cells in r²SCAN+rVV10 at one k-point, without spin. A cell counts as relaxed if no force is over 0.15 eV/Å. A learned potential proposes how the ions follow a strain or a field, and directions in which it slides are pinned. That can leave one cell's modulus a fifth too high. The moduli are Voigt's averages, an upper bound. Neighbours are counted within 1.32 times the cation's usual distance to its three nearest anions, and their means are over the cations. The mean bond length averages each kind of bond's median. The formation energy is from the elements' crystals and molecules, whose runs had their own cutoff and k-meshes, with no correction. The electrons' responses are plain r²SCAN's. The spectrum is of independent electrons on a finer mesh, with the empty bands raised by HSE06's shift. Tauc's line is fitted where α is 30,000 to 200,000 per cm, and no gap is given where it ends well below the cells' lowest transitions. The index is at 633 nm, from ε∞ in a finite field, with that spectrum's dispersion.", "check_against_measurements": {"summary": "Against measurements on dense films and bulk glasses of oxides and oxynitrides, this method's mean error, and its root-mean-square error in a change, were: density 1% low and 5% (45 cases); Young's modulus 18% low and 21% (29 cases); index 1% high and 3% (34 cases); dielectric constant κ 3% low and 37% (76 cases); Tauc gap 13% low and 23% (31 cases, and 1 with no value). Over amorphous materials of all sorts, they were 1% high and 2% for 50 bond lengths, and 1% high and 13% for 53 coordination numbers. No formation energy or thermal conductivity was compared.", "properties": {"density": {"bar": "met", "least_change_taken_as_resolved": "12%"}, "Young's modulus": {"bar": "missed, with an error in a change of 21% (23% among films), against a bar of 11% and 64% for predicting no change", "least_change_taken_as_resolved": "26%"}, "refractive index": {"bar": "missed, with an error in a change of 4.1% among films, against a bar of 3.5% and 19% for predicting no change", "least_change_taken_as_resolved": "7%"}, "dielectric constant κ": {"bar": "missed, with an error in a change of 37% (45% among films), against a bar of 15% and 90% for predicting no change", "least_change_taken_as_resolved": "57%"}, "mean bond length": {"bar": "missed, with an error in a change of 2.7% among films, against a bar of 2% and 22% for predicting no change", "least_change_taken_as_resolved": "4%"}, "mean coordination number": {"bar": "missed, with an error in a change of 13% (15% among films), against a bar of 10% and 69% for predicting no change", "least_change_taken_as_resolved": "17%"}}}, "atoms_in_the_cell": {"In": 22, "O": 63, "Sn": 15}, "density_g_per_cm3": 6.84, "youngs_modulus_gpa": 131.637, "mean_coordination": 5.838, "mean_bond_length_angstrom": 2.135, "formation_energy_ev_per_atom": -1.788, "bulk_modulus_gpa": 118.745, "shear_modulus_gpa": 50.043, "failures": [], "structure_from_the_learned_potential": {"cubic_cell_side_angstrom": 10.908, "positions_angstrom": {"In": [[3.46, 7.076, 1.204], [0.458, 4.87, 2.517], [6.768, 1.749, 7.251], [9.2, 7.514, 5.295], [2.606, 1.801, 2.34], [9.907, 2.443, 5.014], [3.943, 1.125, 9.708], [1.123, 5.537, 6.16], [8.391, 5.045, 3.321], [9.565, 1.571, 1.737], [10.332, 7.837, 1.167], [9.665, 4.789, 10.784], [7.781, 10.42, 4.041], [9.104, 4.753, 7.316], [6.243, 6.137, 6.263], [2.504, 4.069, 10.526], [5.847, 9.231, 7.047], [7.735, 10.281, 10.467], [3.743, 6.263, 8.637], [6.3, 4.175, 9.349], [7.846, 7.222, 9.619], [4.584, 9.204, 10.183]], "O": [[5.111, 4.896, 7.648], [8.227, 5.589, 5.319], [3.253, 8.39, 2.858], [7.328, 5.351, 10.808], [7.234, 7.991, 6.136], [0.686, 1.491, 9.385], [4.378, 2.851, 3.305], [4.234, 9.785, 5.588], [6.99, 3.627, 2.718], [8.235, 8.409, 0.583], [1.881, 3.616, 3.221], [8.459, 8.458, 3.405], [4.259, 0.379, 2.062], [7.846, 2.698, 5.549], [10.888, 6.415, 4.323], [5.13, 2.228, 6.055], [2.603, 6.271, 4.709], [5.39, 4.823, 4.852], [2.669, 3.99, 5.843], [5.986, 9.371, 3.393], [2.291, 0.15, 3.669], [1.201, 9.879, 7.798], [4.191, 9.962, 8.206], [9.701, 0.296, 10.585], [5.177, 2.444, 8.679], [5.672, 0.137, 10.688], [2.883, 1.602, 7.797], [4.054, 5.341, 2.188], [0.711, 1.171, 5.497], [4.549, 5.094, 10.499], [10.214, 3.939, 8.945], [10.334, 6.689, 7.085], [7.851, 0.512, 8.691], [3.09, 2.291, 0.331], [10.643, 3.967, 6.164], [6.436, 1.088, 3.608], [8.942, 2.829, 0.219], [0.467, 8.879, 10.515], [9.764, 9.608, 5.579], [7.772, 0.295, 1.535], [2.803, 10.503, 10.529], [1.375, 6.75, 1.825], [7.234, 10.753, 6.204], [9.595, 5.898, 1.78], [6.734, 6.182, 2.558], [2.578, 4.484, 8.507], [4.485, 7.509, 7.065], [9.959, 6.76, 10.003], [5.366, 8.033, 0.866], [1.548, 8.923, 5.261], [5.877, 2.906, 0.477], [3.212, 7.591, 10.13], [1.888, 7.265, 7.707], [7.488, 5.854, 8.099], [0.248, 9.024, 2.842], [9.637, 0.647, 3.722], [9.829, 3.412, 3.115], [7.873, 3.133, 8.357], [0.695, 0.981, 1.542], [9.909, 1.2, 7.394], [9.279, 8.9, 8.537], [6.555, 8.816, 9.172], [0.724, 4.324, 0.524]], "Sn": [[3.503, 4.554, 4.037], [3.851, 3.3, 7.262], [1.064, 0.982, 7.458], [0.444, 10.456, 4.289], [1.543, 7.641, 3.673], [6.898, 8.086, 2.152], [5.986, 1.253, 1.581], [8.919, 10.335, 7.26], [6.113, 2.901, 4.417], [5.833, 4.74, 1.355], [4.073, 10.041, 3.614], [0.861, 10.859, 10.734], [0.151, 7.919, 8.652], [2.867, 8.948, 6.885], [9.469, 2.05, 9.319]]}}, "structure_relaxed_by_dft": {"cubic_cell_side_angstrom": 10.887, "positions_angstrom": {"In": [[3.448, 7.056, 1.195], [0.456, 4.863, 2.517], [6.75, 1.743, 7.238], [9.187, 7.502, 5.284], [2.605, 1.794, 2.325], [9.895, 2.438, 5.017], [3.938, 1.115, 9.687], [1.132, 5.524, 6.16], [8.381, 5.038, 3.326], [9.539, 1.583, 1.754], [10.305, 7.831, 1.182], [9.627, 4.784, 10.771], [7.773, 10.392, 4.031], [9.085, 4.75, 7.3], [6.231, 6.13, 6.255], [2.46, 4.041, 10.48], [5.831, 9.223, 7.029], [7.722, 10.262, 10.441], [3.729, 6.245, 8.622], [6.281, 4.166, 9.331], [7.825, 7.21, 9.602], [4.578, 9.181, 10.167]], "O": [[5.093, 4.879, 7.626], [8.208, 5.576, 5.32], [3.248, 8.379, 2.849], [7.309, 5.347, 10.791], [7.226, 7.989, 6.118], [0.7, 1.51, 9.376], [4.383, 2.84, 3.279], [4.222, 9.783, 5.582], [6.995, 3.61, 2.707], [8.221, 8.398, 0.577], [1.886, 3.608, 3.2], [8.466, 8.433, 3.387], [4.255, 0.365, 2.044], [7.837, 2.689, 5.541], [10.871, 6.399, 4.315], [5.117, 2.216, 6.033], [2.61, 6.262, 4.705], [5.388, 4.809, 4.842], [2.663, 3.969, 5.815], [5.979, 9.337, 3.394], [2.294, 0.161, 3.669], [1.187, 9.861, 7.785], [4.169, 9.948, 8.196], [9.682, 0.296, 10.536], [5.164, 2.439, 8.66], [5.668, 0.135, 10.666], [2.884, 1.583, 7.77], [4.066, 5.344, 2.201], [0.718, 1.17, 5.496], [4.514, 5.091, 10.479], [10.196, 3.937, 8.931], [10.308, 6.685, 7.073], [7.817, 0.506, 8.664], [3.087, 2.287, 0.322], [10.634, 3.959, 6.161], [6.421, 1.074, 3.604], [8.914, 2.823, 0.225], [0.456, 8.864, 10.504], [9.758, 9.595, 5.566], [7.768, 0.292, 1.533], [2.796, 10.475, 10.52], [1.375, 6.732, 1.82], [7.214, 10.733, 6.177], [9.57, 5.894, 1.78], [6.73, 6.168, 2.557], [2.548, 4.47, 8.463], [4.475, 7.492, 7.045], [9.94, 6.744, 9.981], [5.361, 8.001, 0.858], [1.548, 8.907, 5.257], [5.87, 2.902, 0.467], [3.192, 7.582, 10.104], [1.881, 7.247, 7.7], [7.46, 5.843, 8.086], [0.26, 9.016, 2.833], [9.619, 0.648, 3.725], [9.818, 3.402, 3.116], [7.855, 3.13, 8.341], [0.686, 0.978, 1.552], [9.883, 1.198, 7.382], [9.256, 8.887, 8.526], [6.533, 8.795, 9.145], [0.706, 4.32, 0.522]], "Sn": [[3.504, 4.541, 4.025], [3.837, 3.283, 7.236], [1.059, 0.983, 7.454], [0.45, 10.443, 4.279], [1.546, 7.625, 3.667], [6.892, 8.068, 2.143], [5.978, 1.25, 1.576], [8.893, 10.311, 7.238], [6.111, 2.889, 4.407], [5.827, 4.731, 1.356], [4.072, 10.023, 3.607], [0.858, 10.843, 10.72], [0.146, 7.906, 8.646], [2.859, 8.93, 6.878], [9.448, 2.056, 9.302]]}}, "run_times": ["melt and quench on the learned potential PET-MAD-S 1.6 (with VASP's single points, to correct its pressure), 6 runs (97 to 100 atoms): 2,542 to 9,800 s each on 16 vCPUs (AMD EPYC, Intel Xeon).", "r²SCAN+rVV10 relaxation in VASP, 6 runs (97 to 100 atoms): 410 to 1,979 s each on 16 vCPUs (AMD EPYC, Intel Xeon).", "r²SCAN response to a field in VASP, 4 runs (97 to 100 atoms): 1,586 to 3,562 s each on 16 vCPUs (AMD EPYC, Intel Xeon).", "r²SCAN+rVV10 force constants in VASP, 4 runs (97 to 100 atoms): 699 to 1,330 s each on 16 vCPUs (AMD EPYC, Intel Xeon).", "r²SCAN+rVV10 elastic constants in VASP, 6 runs (97 to 100 atoms): 1,182 to 2,134 s each on 16 vCPUs (AMD EPYC, Intel Xeon).", "HSE06 levels in VASP, 4 runs (97 to 100 atoms): 287 to 420 s each on 16 vCPUs (AMD EPYC).", "r²SCAN optical spectrum in VASP, 4 runs (97 to 100 atoms): 1,245 to 1,935 s each on 16 vCPUs (AMD EPYC, Intel Xeon)."]}